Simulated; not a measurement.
{"series": "Core levels after adsorption of SiH3(NEt2) on bare silicides and aluminides", "what_changes": "the compound", "about": "These values are gathered from the members' own records, and the series may have further members that aren't given here. A pair of members is compared in the methods that have both. The methods disagree on it if two put it in opposite orders, each by more than any stated margin, and it's otherwise too close to tell if one is within that margin. Signs are counted likewise. A percentage is null where the mean size is within the margin. Agreement between methods doesn't show that they're right.", "quantities": [{"quantity": "Si 2p3/2 binding energy from the Fermi level, in eV", "methods_and_checks": ["Plane-wave PAW DFT in VASP 6.6.1, as the difference of total energies with and without a core hole, corrected on a surface for the hole's periodic images. Each functional takes the same structure, which r²SCAN+rVV10 in our DFT code relaxed, mostly from a learned potential's proposal. Each element's binding energies are tied to one measured line, so the functionals' agreement on their size shows little, and it's their changes between members that test them. The runs have a frozen core, and on our test molecules r²SCAN's 2p shifts of Al, Si, P and S were on average 6 to 7% larger than all-electron PySCF's, by up to 0.6 eV, and some metals' were off by as large a share or more. A small shift whose initial- and final-state parts nearly cancel can be off by a larger one. A member with unlike atoms of an element gives the sort that its note names. Unless the quantity names an element, that atom can be of another element from one member to the next, as the one that binds comes first. Outside metals each face has its own zero, its vacuum level, so a change of binding energy between faces includes that of their potentials, and spectra wouldn't show it as it stands. Members can differ in their site and coverage, and their own records have the known errors."], "members": [{"member": "bare CoSi₂(111), ending in a Si–Co–Si trilayer", "note": "2p3/2 of Si in SiH3(NEt2), bonded to 3 H and N; its sort is unchecked against measurements", "r²SCAN": 101.16, "RPBE": 101.18, "PBEsol": 101.1}, {"member": "bare NiSi(010), in the setting Pnma, whose b is the shortest axis", "note": "2p3/2 of Si in SiH3(NEt2), bonded to 3 H and N, and to 2 Ni of the surface; its sort is unchecked against measurements", "r²SCAN": 101.01, "RPBE": 100.99, "PBEsol": 100.99}, {"member": "bare NiAl(110)", "note": "2p3/2 of Si in SiH3(NEt2), bonded to 3 H and N, and to 2 Ni of the surface; its sort is unchecked against measurements", "r²SCAN": 100.67, "RPBE": 100.67, "PBEsol": 100.67}, {"member": "bare RuAl(110)", "note": "2p3/2 of Si in SiH3(NEt2), bonded to 3 H and N; its own record has a doubt; its sort is unchecked against measurements. With a hole in every cell the work function is under 2 eV, so the species probably draws too many electrons.", "r²SCAN": 101.32, "RPBE": 101.34, "PBEsol": 101.22}], "agreement": {"margin": 0.1, "all methods": {"on_each_member's_sign": {"agree": 4, "disagree": 0}, "on_each_pair's_order": {"agree": 6, "disagree": 0}}, "RPBE against r²SCAN": {"on_each_member's_sign": {"agree": 4, "disagree": 0}, "on_each_pair's_order": {"agree": 6, "disagree": 0}, "mean_difference": 0.005, "mean_absolute_difference_as_percent_of_the_mean_size": 0.0, "mean_absolute_difference_in_changes_between_members_as_percent_of_their_mean_size": 6.7}, "PBEsol against r²SCAN": {"on_each_member's_sign": {"agree": 4, "disagree": 0}, "on_each_pair's_order": {"agree": 6, "disagree": 0}, "mean_difference": -0.045, "mean_absolute_difference_as_percent_of_the_mean_size": 0.0, "mean_absolute_difference_in_changes_between_members_as_percent_of_their_mean_size": 16.2}}}, {"quantity": "shift from free SiH3(NEt2)'s Si bonded to 3 H and N, in eV", "methods_and_checks": ["Plane-wave PAW DFT in VASP 6.6.1, as the difference of total energies with and without a core hole, corrected on a surface for the hole's periodic images. Each functional takes the same structure, which r²SCAN+rVV10 in our DFT code relaxed, mostly from a learned potential's proposal. Each element's binding energies are tied to one measured line, so the functionals' agreement on their size shows little, and it's their changes between members that test them. The runs have a frozen core, and on our test molecules r²SCAN's 2p shifts of Al, Si, P and S were on average 6 to 7% larger than all-electron PySCF's, by up to 0.6 eV, and some metals' were off by as large a share or more. A small shift whose initial- and final-state parts nearly cancel can be off by a larger one. A member with unlike atoms of an element gives the sort that its note names. Unless the quantity names an element, that atom can be of another element from one member to the next, as the one that binds comes first. Outside metals each face has its own zero, its vacuum level, so a change of binding energy between faces includes that of their potentials, and spectra wouldn't show it as it stands. Members can differ in their site and coverage, and their own records have the known errors."], "members": [{"member": "bare CoSi₂(111), ending in a Si–Co–Si trilayer", "note": "2p3/2 of Si in SiH3(NEt2), bonded to 3 H and N; counted from free SiH3(NEt2)'s Si bonded to 3 H and N; its sort is unchecked against measurements", "r²SCAN": -0.1, "RPBE": -0.26, "PBEsol": -0.21}, {"member": "bare NiSi(010), in the setting Pnma, whose b is the shortest axis", "note": "2p3/2 of Si in SiH3(NEt2), bonded to 3 H and N, and to 2 Ni of the surface; counted from free SiH3(NEt2)'s Si bonded to 3 H and N; its sort is unchecked against measurements", "r²SCAN": -0.81, "RPBE": -0.96, "PBEsol": -0.79}, {"member": "bare NiAl(110)", "note": "2p3/2 of Si in SiH3(NEt2), bonded to 3 H and N, and to 2 Ni of the surface; counted from free SiH3(NEt2)'s Si bonded to 3 H and N; its sort is unchecked against measurements", "r²SCAN": -1.05, "RPBE": -1.2, "PBEsol": -1.04}, {"member": "bare RuAl(110)", "note": "2p3/2 of Si in SiH3(NEt2), bonded to 3 H and N; counted from free SiH3(NEt2)'s Si bonded to 3 H and N; its own record has a doubt; its sort is unchecked against measurements. With a hole in every cell the work function is under 2 eV, so the species probably draws too many electrons.", "r²SCAN": -0.48, "RPBE": -0.57, "PBEsol": -0.5}], "agreement": {"margin": 0.1, "all methods": {"on_each_member's_sign": {"agree": 3, "disagree": 0, "too_close_to_tell": 1}, "on_each_pair's_order": {"agree": 6, "disagree": 0}}, "RPBE against r²SCAN": {"on_each_member's_sign": {"agree": 3, "disagree": 0, "too_close_to_tell": 1}, "on_each_pair's_order": {"agree": 6, "disagree": 0}, "mean_difference": -0.137, "mean_absolute_difference_as_percent_of_the_mean_size": 22.5, "mean_absolute_difference_in_changes_between_members_as_percent_of_their_mean_size": 6.6}, "PBEsol against r²SCAN": {"on_each_member's_sign": {"agree": 3, "disagree": 0, "too_close_to_tell": 1}, "on_each_pair's_order": {"agree": 6, "disagree": 0}, "mean_difference": -0.025, "mean_absolute_difference_as_percent_of_the_mean_size": 6.6, "mean_absolute_difference_in_changes_between_members_as_percent_of_their_mean_size": 13.2}}}, {"quantity": "N 1s binding energy from the Fermi level, in eV", "methods_and_checks": ["Plane-wave PAW DFT in VASP 6.6.1, as the difference of total energies with and without a core hole, corrected on a surface for the hole's periodic images. Each functional takes the same structure, which r²SCAN+rVV10 in our DFT code relaxed, mostly from a learned potential's proposal. Each element's binding energies are tied to one measured line, so the functionals' agreement on their size shows little, and it's their changes between members that test them. The runs have a frozen core, and on our test molecules r²SCAN's 2p shifts of Al, Si, P and S were on average 6 to 7% larger than all-electron PySCF's, by up to 0.6 eV, and some metals' were off by as large a share or more. A small shift whose initial- and final-state parts nearly cancel can be off by a larger one. A member with unlike atoms of an element gives the sort that its note names. Unless the quantity names an element, that atom can be of another element from one member to the next, as the one that binds comes first. Outside metals each face has its own zero, its vacuum level, so a change of binding energy between faces includes that of their potentials, and spectra wouldn't show it as it stands. Members can differ in their site and coverage, and their own records have the known errors."], "members": [{"member": "bare CoSi₂(111), ending in a Si–Co–Si trilayer", "note": "1s of N in SiH3(NEt2), bonded to 2 C and Si, and to Si of the surface; its sort is unchecked against measurements", "r²SCAN": 399.5, "RPBE": 399.53, "PBEsol": 399.65}, {"member": "bare NiSi(010), in the setting Pnma, whose b is the shortest axis", "note": "1s of N in SiH3(NEt2), bonded to 2 C and Si, and to Si of the surface; its sort is unchecked against measurements", "r²SCAN": 399.85, "RPBE": 399.83, "PBEsol": 399.96}, {"member": "bare NiAl(110)", "note": "1s of N in SiH3(NEt2), bonded to 2 C and Si, and to Al of the surface; its sort is unchecked against measurements", "r²SCAN": 399.05, "RPBE": 399.07, "PBEsol": 399.2}, {"member": "bare RuAl(110)", "note": "1s of N in SiH3(NEt2), bonded to 2 C and Si; its sort is unchecked against measurements", "r²SCAN": 398.59, "RPBE": 398.63, "PBEsol": 398.7}], "agreement": {"margin": 0.1, "all methods": {"on_each_member's_sign": {"agree": 4, "disagree": 0}, "on_each_pair's_order": {"agree": 6, "disagree": 0}}, "RPBE against r²SCAN": {"on_each_member's_sign": {"agree": 4, "disagree": 0}, "on_each_pair's_order": {"agree": 6, "disagree": 0}, "mean_difference": 0.0175, "mean_absolute_difference_as_percent_of_the_mean_size": 0.0, "mean_absolute_difference_in_changes_between_members_as_percent_of_their_mean_size": 4.5}, "PBEsol against r²SCAN": {"on_each_member's_sign": {"agree": 4, "disagree": 0}, "on_each_pair's_order": {"agree": 6, "disagree": 0}, "mean_difference": 0.13, "mean_absolute_difference_as_percent_of_the_mean_size": 0.0, "mean_absolute_difference_in_changes_between_members_as_percent_of_their_mean_size": 3.8}}}, {"quantity": "shift from free SiH3(NEt2)'s N bonded to 2 C and Si, in eV", "methods_and_checks": ["Plane-wave PAW DFT in VASP 6.6.1, as the difference of total energies with and without a core hole, corrected on a surface for the hole's periodic images. Each functional takes the same structure, which r²SCAN+rVV10 in our DFT code relaxed, mostly from a learned potential's proposal. Each element's binding energies are tied to one measured line, so the functionals' agreement on their size shows little, and it's their changes between members that test them. The runs have a frozen core, and on our test molecules r²SCAN's 2p shifts of Al, Si, P and S were on average 6 to 7% larger than all-electron PySCF's, by up to 0.6 eV, and some metals' were off by as large a share or more. A small shift whose initial- and final-state parts nearly cancel can be off by a larger one. A member with unlike atoms of an element gives the sort that its note names. Unless the quantity names an element, that atom can be of another element from one member to the next, as the one that binds comes first. Outside metals each face has its own zero, its vacuum level, so a change of binding energy between faces includes that of their potentials, and spectra wouldn't show it as it stands. Members can differ in their site and coverage, and their own records have the known errors."], "members": [{"member": "bare CoSi₂(111), ending in a Si–Co–Si trilayer", "note": "1s of N in SiH3(NEt2), bonded to 2 C and Si, and to Si of the surface; counted from free SiH3(NEt2)'s N bonded to 2 C and Si; its sort is unchecked against measurements", "r²SCAN": 0.83, "RPBE": 0.67, "PBEsol": 0.72}, {"member": "bare NiSi(010), in the setting Pnma, whose b is the shortest axis", "note": "1s of N in SiH3(NEt2), bonded to 2 C and Si, and to Si of the surface; counted from free SiH3(NEt2)'s N bonded to 2 C and Si; its sort is unchecked against measurements", "r²SCAN": 0.61, "RPBE": 0.45, "PBEsol": 0.56}, {"member": "bare NiAl(110)", "note": "1s of N in SiH3(NEt2), bonded to 2 C and Si, and to Al of the surface; counted from free SiH3(NEt2)'s N bonded to 2 C and Si; its sort is unchecked against measurements", "r²SCAN": -0.09, "RPBE": -0.23, "PBEsol": -0.12}, {"member": "bare RuAl(110)", "note": "1s of N in SiH3(NEt2), bonded to 2 C and Si; counted from free SiH3(NEt2)'s N bonded to 2 C and Si; its sort is unchecked against measurements", "r²SCAN": -0.62, "RPBE": -0.71, "PBEsol": -0.63}], "agreement": {"margin": 0.1, "all methods": {"on_each_member's_sign": {"agree": 3, "disagree": 0, "too_close_to_tell": 1}, "on_each_pair's_order": {"agree": 6, "disagree": 0}}, "RPBE against r²SCAN": {"on_each_member's_sign": {"agree": 3, "disagree": 0, "too_close_to_tell": 1}, "on_each_pair's_order": {"agree": 6, "disagree": 0}, "mean_difference": -0.137, "mean_absolute_difference_as_percent_of_the_mean_size": 25.6, "mean_absolute_difference_in_changes_between_members_as_percent_of_their_mean_size": 4.6}, "PBEsol against r²SCAN": {"on_each_member's_sign": {"agree": 3, "disagree": 0, "too_close_to_tell": 1}, "on_each_pair's_order": {"agree": 6, "disagree": 0}, "mean_difference": -0.05, "mean_absolute_difference_as_percent_of_the_mean_size": 9.3, "mean_absolute_difference_in_changes_between_members_as_percent_of_their_mean_size": 6.3}}}, {"quantity": "C 1s binding energy from the Fermi level, in eV", "methods_and_checks": ["Plane-wave PAW DFT in VASP 6.6.1, as the difference of total energies with and without a core hole, corrected on a surface for the hole's periodic images. Each functional takes the same structure, which r²SCAN+rVV10 in our DFT code relaxed, mostly from a learned potential's proposal. Each element's binding energies are tied to one measured line, so the functionals' agreement on their size shows little, and it's their changes between members that test them. The runs have a frozen core, and on our test molecules r²SCAN's 2p shifts of Al, Si, P and S were on average 6 to 7% larger than all-electron PySCF's, by up to 0.6 eV, and some metals' were off by as large a share or more. A small shift whose initial- and final-state parts nearly cancel can be off by a larger one. A member with unlike atoms of an element gives the sort that its note names. Unless the quantity names an element, that atom can be of another element from one member to the next, as the one that binds comes first. Outside metals each face has its own zero, its vacuum level, so a change of binding energy between faces includes that of their potentials, and spectra wouldn't show it as it stands. Members can differ in their site and coverage, and their own records have the known errors."], "members": [{"member": "bare CoSi₂(111), ending in a Si–Co–Si trilayer", "note": "1s of C in SiH3(NEt2), bonded to 2 H, N and C; its sort is unchecked against measurements", "r²SCAN": 285.66, "RPBE": 285.68, "PBEsol": 285.68}, {"member": "bare NiSi(010), in the setting Pnma, whose b is the shortest axis", "note": "1s of C in SiH3(NEt2), bonded to 2 H, N and C; its sort is unchecked against measurements", "r²SCAN": 285.96, "RPBE": 285.92, "PBEsol": 285.92}, {"member": "bare NiAl(110)", "note": "1s of C in SiH3(NEt2), bonded to 2 H, N and C; its own record has a doubt; its sort is unchecked against measurements. With a hole in every cell the work function is under 2 eV, so the species probably draws too many electrons.", "r²SCAN": 285.89, "RPBE": 285.88, "PBEsol": 285.89}, {"member": "bare RuAl(110)", "note": "1s of C in SiH3(NEt2), bonded to 2 H, N and C; the mean of 1 at 285.60 and 1 at 285.38 in r²SCAN; its sort is unchecked against measurements", "r²SCAN": 285.49, "RPBE": 285.48, "PBEsol": 285.47}], "agreement": {"margin": 0.1, "all methods": {"on_each_member's_sign": {"agree": 4, "disagree": 0}, "on_each_pair's_order": {"agree": 5, "disagree": 0, "too_close_to_tell": 1}}, "RPBE against r²SCAN": {"on_each_member's_sign": {"agree": 4, "disagree": 0}, "on_each_pair's_order": {"agree": 5, "disagree": 0, "too_close_to_tell": 1}, "mean_difference": -0.01, "mean_absolute_difference_as_percent_of_the_mean_size": 0.0, "mean_absolute_difference_in_changes_between_members_as_percent_of_their_mean_size": 11.0}, "PBEsol against r²SCAN": {"on_each_member's_sign": {"agree": 4, "disagree": 0}, "on_each_pair's_order": {"agree": 5, "disagree": 0, "too_close_to_tell": 1}, "mean_difference": -0.01, "mean_absolute_difference_as_percent_of_the_mean_size": 0.0, "mean_absolute_difference_in_changes_between_members_as_percent_of_their_mean_size": 12.2}}}, {"quantity": "shift from free SiH3(NEt2)'s C bonded to 2 H, N and C, in eV", "methods_and_checks": ["Plane-wave PAW DFT in VASP 6.6.1, as the difference of total energies with and without a core hole, corrected on a surface for the hole's periodic images. Each functional takes the same structure, which r²SCAN+rVV10 in our DFT code relaxed, mostly from a learned potential's proposal. Each element's binding energies are tied to one measured line, so the functionals' agreement on their size shows little, and it's their changes between members that test them. The runs have a frozen core, and on our test molecules r²SCAN's 2p shifts of Al, Si, P and S were on average 6 to 7% larger than all-electron PySCF's, by up to 0.6 eV, and some metals' were off by as large a share or more. A small shift whose initial- and final-state parts nearly cancel can be off by a larger one. A member with unlike atoms of an element gives the sort that its note names. Unless the quantity names an element, that atom can be of another element from one member to the next, as the one that binds comes first. Outside metals each face has its own zero, its vacuum level, so a change of binding energy between faces includes that of their potentials, and spectra wouldn't show it as it stands. Members can differ in their site and coverage, and their own records have the known errors."], "members": [{"member": "bare CoSi₂(111), ending in a Si–Co–Si trilayer", "note": "1s of C in SiH3(NEt2), bonded to 2 H, N and C; counted from free SiH3(NEt2)'s C bonded to 2 H, N and C; its sort is unchecked against measurements", "r²SCAN": -0.44, "RPBE": -0.58, "PBEsol": -0.54}, {"member": "bare NiSi(010), in the setting Pnma, whose b is the shortest axis", "note": "1s of C in SiH3(NEt2), bonded to 2 H, N and C; counted from free SiH3(NEt2)'s C bonded to 2 H, N and C; its sort is unchecked against measurements", "r²SCAN": -0.71, "RPBE": -0.86, "PBEsol": -0.76}, {"member": "bare NiAl(110)", "note": "1s of C in SiH3(NEt2), bonded to 2 H, N and C; counted from free SiH3(NEt2)'s C bonded to 2 H, N and C; its own record has a doubt; its sort is unchecked against measurements. With a hole in every cell the work function is under 2 eV, so the species probably draws too many electrons.", "r²SCAN": -0.67, "RPBE": -0.82, "PBEsol": -0.72}, {"member": "bare RuAl(110)", "note": "1s of C in SiH3(NEt2), bonded to 2 H, N and C; the mean of 1 at -1.03 and 1 at -1.29 in r²SCAN; counted from free SiH3(NEt2)'s C bonded to 2 H, N and C; its sort is unchecked against measurements", "r²SCAN": -1.16, "RPBE": -1.26, "PBEsol": -1.15}], "agreement": {"margin": 0.1, "all methods": {"on_each_member's_sign": {"agree": 4, "disagree": 0}, "on_each_pair's_order": {"agree": 5, "disagree": 0, "too_close_to_tell": 1}}, "RPBE against r²SCAN": {"on_each_member's_sign": {"agree": 4, "disagree": 0}, "on_each_pair's_order": {"agree": 5, "disagree": 0, "too_close_to_tell": 1}, "mean_difference": -0.135, "mean_absolute_difference_as_percent_of_the_mean_size": 18.1, "mean_absolute_difference_in_changes_between_members_as_percent_of_their_mean_size": 7.3}, "PBEsol against r²SCAN": {"on_each_member's_sign": {"agree": 4, "disagree": 0}, "on_each_pair's_order": {"agree": 5, "disagree": 0, "too_close_to_tell": 1}, "mean_difference": -0.0475, "mean_absolute_difference_as_percent_of_the_mean_size": 7.0, "mean_absolute_difference_in_changes_between_members_as_percent_of_their_mean_size": 15.0}}}, {"quantity": "shift from free SiH3(NEt2)'s C bonded to 3 H and C, in eV", "methods_and_checks": ["Plane-wave PAW DFT in VASP 6.6.1, as the difference of total energies with and without a core hole, corrected on a surface for the hole's periodic images. Each functional takes the same structure, which r²SCAN+rVV10 in our DFT code relaxed, mostly from a learned potential's proposal. Each element's binding energies are tied to one measured line, so the functionals' agreement on their size shows little, and it's their changes between members that test them. The runs have a frozen core, and on our test molecules r²SCAN's 2p shifts of Al, Si, P and S were on average 6 to 7% larger than all-electron PySCF's, by up to 0.6 eV, and some metals' were off by as large a share or more. A small shift whose initial- and final-state parts nearly cancel can be off by a larger one. A member with unlike atoms of an element gives the sort that its note names. Unless the quantity names an element, that atom can be of another element from one member to the next, as the one that binds comes first. Outside metals each face has its own zero, its vacuum level, so a change of binding energy between faces includes that of their potentials, and spectra wouldn't show it as it stands. Members can differ in their site and coverage, and their own records have the known errors."], "members": [{"member": "bare CoSi₂(111), ending in a Si–Co–Si trilayer", "note": "1s of C in SiH3(NEt2), bonded to 3 H and C; counted from free SiH3(NEt2)'s C bonded to 3 H and C; its sort is unchecked against measurements", "r²SCAN": -0.37, "RPBE": -0.5, "PBEsol": -0.47}, {"member": "bare NiSi(010), in the setting Pnma, whose b is the shortest axis", "note": "1s of C in SiH3(NEt2), bonded to 3 H and C; counted from free SiH3(NEt2)'s C bonded to 3 H and C; its sort is unchecked against measurements", "r²SCAN": -0.64, "RPBE": -0.78, "PBEsol": -0.71}, {"member": "bare NiAl(110)", "note": "1s of C in SiH3(NEt2), bonded to 3 H and C; counted from free SiH3(NEt2)'s C bonded to 3 H and C; its own record has a doubt; its sort is unchecked against measurements. With a hole in every cell the work function is under 2 eV, so the species probably draws too many electrons.", "r²SCAN": -0.62, "RPBE": -0.76, "PBEsol": -0.68}, {"member": "bare RuAl(110)", "note": "1s of C in SiH3(NEt2), bonded to 3 H and C; counted from free SiH3(NEt2)'s C bonded to 3 H and C; its sort is unchecked against measurements", "r²SCAN": -0.86, "RPBE": -0.95, "PBEsol": -0.87}], "agreement": {"margin": 0.1, "all methods": {"on_each_member's_sign": {"agree": 4, "disagree": 0}, "on_each_pair's_order": {"agree": 5, "disagree": 0, "too_close_to_tell": 1}}, "RPBE against r²SCAN": {"on_each_member's_sign": {"agree": 4, "disagree": 0}, "on_each_pair's_order": {"agree": 5, "disagree": 0, "too_close_to_tell": 1}, "mean_difference": -0.125, "mean_absolute_difference_as_percent_of_the_mean_size": 20.1, "mean_absolute_difference_in_changes_between_members_as_percent_of_their_mean_size": 10.7}, "PBEsol against r²SCAN": {"on_each_member's_sign": {"agree": 4, "disagree": 0}, "on_each_pair's_order": {"agree": 5, "disagree": 0, "too_close_to_tell": 1}, "mean_difference": -0.06, "mean_absolute_difference_as_percent_of_the_mean_size": 9.6, "mean_absolute_difference_in_changes_between_members_as_percent_of_their_mean_size": 18.8}}}, {"quantity": "shift from the substrate's own line, of a surface atom that the species has changed, in eV", "methods_and_checks": ["Plane-wave PAW DFT in VASP 6.6.1, as the difference of total energies with and without a core hole, corrected on a surface for the hole's periodic images. Each functional takes the same structure, which r²SCAN+rVV10 in our DFT code relaxed, mostly from a learned potential's proposal. Each element's binding energies are tied to one measured line, so the functionals' agreement on their size shows little, and it's their changes between members that test them. The runs have a frozen core, and on our test molecules r²SCAN's 2p shifts of Al, Si, P and S were on average 6 to 7% larger than all-electron PySCF's, by up to 0.6 eV, and some metals' were off by as large a share or more. A small shift whose initial- and final-state parts nearly cancel can be off by a larger one. A member with unlike atoms of an element gives the sort that its note names. Unless the quantity names an element, that atom can be of another element from one member to the next, as the one that binds comes first. Outside metals each face has its own zero, its vacuum level, so a change of binding energy between faces includes that of their potentials, and spectra wouldn't show it as it stands. Members can differ in their site and coverage, and their own records have the known errors."], "members": [{"member": "bare CoSi₂(111), ending in a Si–Co–Si trilayer", "note": "2p3/2 of surface Si bonded to 3 Co, and to N of the species; its sort is unchecked against measurements", "r²SCAN": -0.06, "RPBE": -0.06, "PBEsol": -0.04}, {"member": "bare NiSi(010), in the setting Pnma, whose b is the shortest axis", "note": "2p3/2 of surface Ni bonded to H and 4 Si, and to Si of the species; its sort is unchecked against measurements", "r²SCAN": 0.03, "RPBE": 0.02, "PBEsol": 0.01}, {"member": "bare NiAl(110)", "note": "2p3/2 of surface Ni bonded to H, 6 Al and 4 Ni, and to Si of the species; its sort is unchecked against measurements", "r²SCAN": 0.54, "RPBE": 0.5, "PBEsol": 0.49}, {"member": "bare RuAl(110)", "note": "3d5/2 of surface Ru bonded to H, 6 Al and 4 Ru; its sort is unchecked against measurements", "r²SCAN": -0.03, "RPBE": -0.04, "PBEsol": -0.02}], "agreement": {"margin": 0.1, "all methods": {"on_each_member's_sign": {"agree": 1, "disagree": 0, "too_close_to_tell": 3}, "on_each_pair's_order": {"agree": 3, "disagree": 0, "too_close_to_tell": 3}}, "RPBE against r²SCAN": {"on_each_member's_sign": {"agree": 1, "disagree": 0, "too_close_to_tell": 3}, "on_each_pair's_order": {"agree": 3, "disagree": 0, "too_close_to_tell": 3}, "mean_difference": -0.015, "mean_absolute_difference_as_percent_of_the_mean_size": 9.1, "mean_absolute_difference_in_changes_between_members_as_percent_of_their_mean_size": 6.5}, "PBEsol against r²SCAN": {"on_each_member's_sign": {"agree": 1, "disagree": 0, "too_close_to_tell": 3}, "on_each_pair's_order": {"agree": 3, "disagree": 0, "too_close_to_tell": 3}, "mean_difference": -0.01, "mean_absolute_difference_as_percent_of_the_mean_size": 15.2, "mean_absolute_difference_in_changes_between_members_as_percent_of_their_mean_size": 12.9}}}]}